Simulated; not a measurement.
{"formula": "BAs", "space_group": "F-43m", "property": "the electronic and static permittivities, Born charges and optical vibrations at Γ", "method": {"name": "the dielectric response, starting from the crystal as relaxed in LDA", "program": "our DFT code", "run_in": "LDA", "as_run": ["Our DFT code calculated the response to a field and the vibrations at Γ by perturbation theory in LDA, for the relaxed crystal. The k-mesh may be coarse for the vibrations. It wasn't refined further, since a small error in their forces would change the static permittivity by under 4%."], "by_quantity": ["birefringence: LDA, of the electrons alone, at long wavelengths; in size", "refractive index: LDA, of the electrons alone, at long wavelengths"], "in_general": "Perturbation theory gives the electronic permittivity and, except in most magnets, the Born charges. Where it can't take the ground state's functional, another stands in. Harmonic vibrations give the ions' part. Against measurements, r²SCAN's electronic permittivity was typically 5% off (HSE06's 2%), at worst 31% high or 66% low, and the top frequency 3%. Across 120 crystals, r²SCAN's static permittivity was typically 4% off below 20, and 21% above. Our DFT code gives the electrons' response and force constants. A repeat uses VASP. Our own scripts take slopes where runs give only forces or Berry phases, impose symmetry and sum rules, find the modes, and apply Gonze and Lee's formulas."}, "notes": ["Our DFT code calculated the response to a field and the vibrations at Γ by perturbation theory in LDA, for the relaxed crystal. The k-mesh may be coarse for the vibrations. It wasn't refined further, since a small error in their forces would change the static permittivity by under 4%."], "values": {"electronic_permittivity": 9.66, "static_permittivity": 9.8, "refractive_index": 3.108, "birefringence": 0, "lowest_optical_vibration_at_Γ_in_cm⁻¹": 701, "highest_vibration_at_Γ_without_the_longitudinal_shift_in_cm⁻¹": 701, "highest_vibration_at_Γ_with_the_longitudinal_shift_in_cm⁻¹": 705}, "structure": {"cell": {"a": 4.732}, "sites": [["B", "4a", 0, 0, 0], ["As", "4c", 0.25, 0.25, 0.25]], "relaxed_in": "LDA", "starting_structure": "a measured one from the Crystallography Open Database"}, "notes_on_the_results": {"notes": ["Electronic permittivity ε∞, with the ions held: 9.66. Well below the gap and above the vibrations, the mean gives a refractive index of 3.108.", "Born charges in e, as means over directions: B −0.54, As +0.54.", "Static permittivity, with the ions free and the cell held: 9.78. The ions' part comes from the vibration at 701 cm⁻¹, whose kinetic energy is 87% B and 13% As.", "Optical vibrations at Γ, without the longitudinal shift, in cm⁻¹: 701* (×3). Those marked * are infrared-active. With the field that a long polar wave brings, the highest frequency in any direction is 705 cm⁻¹."]}, "run_times": {"this_calculation": ["Our DFT code, LDA DFPT Γ-point phonons, permittivity and Born charges with their ground state (2 atoms, 7×7×7 k-mesh, 8×8×8 k-mesh for the field's response in a reduced basis): 8 s on 4 vCPUs (Intel Xeon)."]}}